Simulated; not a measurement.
{"formula": "RhGaGe", "space_group": "Ima2", "property": "Bader charges", "method": {"name": "r²SCAN, with Bader's analysis of the density", "program": "our DFT code", "known_error": "In our tests on over 100 crystals, our DFT code's and VASP's mean charges of an element differed by 0.01 e in the median, and by about 0.3 e at most, in perchlorates, where our DFT code's match a calculation with all the electrons."}, "notes": ["A Bader charge is not an oxidation state: in a salt it's usually smaller, and in an alloy it also counts how the atoms share the space.", "Our own script averages the atoms' charges, and gives any maximum of the density on a bond between two like atoms of a non-metal or metalloid to those atoms.", "Electrons between the atoms, as in an electride, count as an atom's unless the density has a maximum there."], "values": {"mean_charges_e": {"Rh": -0.69, "Ga": 0.51, "Ge": 0.18}, "mean_basin_volumes_Å3": {"Rh": 17.0, "Ga": 13.8, "Ge": 16.1}}, "structure": {"cell": {"a": 5.453, "b": 5.849, "c": 5.887}, "sites": [["Rh", "4a", 0, 0, 0], ["Ga", "4b", 0.25, 0.1536, 0.3447], ["Ge", "4b", 0.25, 0.66, 0.159]], "relaxed_in": "r²SCAN", "starting_structure": "a calculated one from the Alexandria database"}, "ground_state": {"method": "r²SCAN", "program": "our DFT code", "energy_above_hull_meV_per_atom": 132, "magnetic_order": "none"}, "run_times": {"this_property": ["Our DFT code, r²SCAN single point with Bader charges (6 atoms, 10×10×10 k-mesh): 45 s on 4 vCPUs (AMD EPYC)."]}}